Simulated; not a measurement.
{"step": "COH* → CO* + H*", "face": "Pt(111)", "about": "Part of a network of reactions for the thermal atomic layer deposition of Pt on itself. The slab was cut from the crystal at rev-vdW-DF2's lattice (a = 3.954 Å), and is 6.8 Å thick, with its lowest 50% of atoms held. In rev-vdW-DF2's tests of this slab with Cl, CO and an adatom, a finer k-mesh than the energies' moved an energy of adsorption by up to 0.02 eV (1.5%), a wider cell (where the site was the same) by 0.03 eV (1.7%), and more held layers by 0.04 eV (2.7%), where the percentages are of those energies' mean size.", "method": "Plane-wave PAW DFT in our DFT code. rev-vdW-DF2 made the structures and vibrations, from starts that learned potentials proposed, and r²SCAN+rVV10, optB88-vdW and RPBE are single points on those structures. optB88-vdW is close kin to rev-vdW-DF2, so their agreement shows little, and RPBE has no dispersion, so it binds large fragments too weakly. A star marks what is adsorbed. Each fragment is alone in its cell on a clean face, where a film that grows is crowded and rough. Energies are electronic, with no zero-point energy unless they say so. The slab is Pt76, with its lowest 38 atoms held, in a cell of 1.29 nm² by 22.5 Å, with a dipole correction. Its k-mesh is 2×2 shifted for structures and 3×3 shifted for energies, which are extrapolated from a Gaussian smearing of 0.2 eV. Each energy had a search for lower electronic states. rev-vdW-DF2's also tested for a magnet, and the other methods have spin only where it found one. Wavenumbers are with the slab held still, so by the reduced mass the stretch of a bond to one of its atoms is too low, by up to about half where that atom is much the lighter. Reactants and products are each at their lowest found, and apart, from runs that aren't among those timed here. Atoms count as bonded within 1.22 times the sum of their covalent radii plus 0.1 Å, and hollows of different stacking aren't told apart.", "search": "The learned potential PET-MAD began 18 scans and 40 guesses with the bonds half made, and refined the lowest, which it also tried at 24 other places. Another learned potential climbed from 32 copies of the lowest tops. DFT tried 4 of the lowest paths, and a lower one may exist. Moves between sites and conformers are taken to be faster than the step. One calculator jumped between all these structures, which is the likely cause of any warning on its trajectory's energy.", "known_errors": ["Against 15 barriers of small molecules on Ru, Rh, Ir and NiAl, derived from measurements (three are those of functionals that match molecular beams, one of them RPBE), the mean absolute error was 0.41 eV (46% of the mean size) in rev-vdW-DF2, 0.50 (55%) in r²SCAN+rVV10, 0.35 (39%) in optB88-vdW and 0.16 (18%) in RPBE. On average rev-vdW-DF2 put the 7 from the gas 0.56 eV (77%) too low, the 5 splittings on the surface 0.29 eV (31%) too low and the 3 recombinations 0.28 eV (22%) too high. In rev-vdW-DF2, 29 differences between them of over 0.2 eV (0.87 on average) were 58% off, and 86% had the right sign. So rev-vdW-DF2 missed our pass mark (0.2 eV and 25%, with differences under 50% off and 85% right in sign). RPBE met it. Trends between faces are barely tested. No measured case had a halogen, a precursor or a large ligand, or was on Mo or a silicide.", "A random 162 steps were searched again on PET-MAD alone, about three times as hard and from another seed. In rev-vdW-DF2 its top was over 0.1 eV lower (about 14% of a typical barrier) in 24, and that much higher in 11. Only 10 of the lower ones were converged saddles that lead to the products, and those were at most 0.5 eV lower.", "As a test of the program alone, VASP made r²SCAN+rVV10 single points on the same structures for 1099 steps of smaller fragments without spin. Its barriers differed from our DFT code's by a mean 0.004 eV (0.6% of their mean size), and by at most 0.03."], "outcome": "The top is a saddle that was converged on DFT's forces, with a negative curvature along its mode. DFT relaxations from its two sides gave the structures before and after it. Those could stop at 0.05 eV/Å, so either may be a shelf and no true minimum.", "top_above_the_reactants_eV": {"rev-vdW-DF2": 0.95, "r²SCAN+rVV10": 1.0, "optB88-vdW": 0.98, "RPBE": 1.01, "range": "0.06 eV, 6% of their mean size (0.05 eV without RPBE)"}, "reaction_energy_eV": {"rev-vdW-DF2": -0.48, "r²SCAN+rVV10": -0.52, "optB88-vdW": -0.47, "RPBE": -0.48, "range": "0.05 eV, 10% of their mean size (0.05 eV without RPBE)", "signs": "agree"}, "rates": {"about": "By transition-state theory, at kT/h over the highest in free energy of the top and the two sides, with no tunnelling, diffusion or count of equivalent paths. Where two fragments meet, a constant is per site, and is to be multiplied by both coverages. The adsorbate's atoms vibrate harmonically on a rigid slab, with imaginary modes and those under 50 cm⁻¹ raised to that, which understates the entropy of what is loosely bound.", "°C": [200, 300, 400], "forward": {"rev-vdW-DF2_zero_point_change_to_the_top_eV": -0.17, "rev-vdW-DF2_prefactor_over_the_top_at_300_°C_per_s": "4.2e+12", "log10_rate_constant_per_s": {"rev-vdW-DF2": [4.2, 5.7, 6.8], "r²SCAN+rVV10": [3.6, 5.3, 6.4], "optB88-vdW": [3.9, 5.5, 6.6], "RPBE": [3.6, 5.2, 6.4], "range": [0.6, 0.5, 0.4], "range_without_RPBE": [0.6, 0.4, 0.4]}}, "backward": {"rev-vdW-DF2_zero_point_change_to_the_top_eV": -0.01, "rev-vdW-DF2_prefactor_over_the_top_at_300_°C_per_s": "3.7e+12", "log10_rate_constant_per_s": {"rev-vdW-DF2": [-2.6, 0.1, 1.9], "r²SCAN+rVV10": [-3.6, -0.7, 1.2], "optB88-vdW": [-2.8, -0.1, 1.8], "RPBE": [-3.2, -0.4, 1.5], "range": [1.0, 0.8, 0.7], "range_without_RPBE": [1.0, 0.8, 0.7]}}}, "in_rev-vdW-DF2": {"apart": {"COH*": "C to 3 Pt", "CO*": "C to 3 Pt", "H*": "H to 3 Pt"}, "along_the_path": {"before": {"eV_against_the_top_on_the_structures_mesh": -0.94, "parting_O2–H3_Å": 0.98, "bonded": "C to 3 Pt"}, "top": {"eV_against_the_top_on_the_structures_mesh": 0.0, "parting_O2–H3_Å": 1.31, "bonded": "C to 3 Pt; H to 1 Pt"}, "after": {"eV_against_the_top_on_the_structures_mesh": -1.21, "parting_O2–H3_Å": 2.9, "bonded": "C to 3 Pt; H to 1 Pt"}}, "at_the_top": {"bonds_to_the_slab_Å": {"C1–Pt(s)": [2.0, 2.0, 2.1], "H3–Pt(s)": [1.8]}, "own_bonds_Å": {"C1–O2": 1.27}, "bader_charge_e": -0.03, "bader_charges_e": {"C1": 0.59, "O2": -0.98, "H3": 0.36}, "work_function_eV": {"clean": 5.95, "with_it": 5.97}, "d_band_centre_of_the_bonded_atoms_when_clean_eV": -2.18, "largest_move_of_a_slab_atom_Å": 0.21, "wavenumbers_cm-1": "1570i 184 239 378 412 423 620 1351 1494", "structure_Å": "C1 0.00 0.00 1.27; O2 -0.16 -0.38 2.47; H3 -0.64 -1.49 1.97; Pt(s) -0.71 -1.65 0.17; Pt(s) -1.02 1.30 0.13; Pt(s) 1.64 0.15 0.13"}}, "run_times": ["a search for a fragment's poses with the learned potential PET-MAD (79 atoms): 203 s on 16 vCPUs (AMD EPYC).", "a search for a step's saddles with the learned potential PET-MAD (79 atoms): 426 s on 16 vCPUs (AMD EPYC).", "rev-vdW-DF2 search for a saddle and its ends in our DFT code, with the learned potential PET-MAD choosing the steps, 2 runs (79 atoms): 632 to 3,670 s each on 16 vCPUs (AMD EPYC, Intel Xeon).", "rev-vdW-DF2 relaxation of a slab in our DFT code (76 atoms): 85 s on 16 vCPUs (Intel Xeon).", "rev-vdW-DF2 single point on a slab in our DFT code, with a search for lower electronic states, 3 runs (76 to 79 atoms): 46 to 514 s each on 16 vCPUs (AMD EPYC, Intel Xeon).", "r²SCAN+rVV10 single point on a slab in our DFT code, with a search for lower electronic states, 2 runs (76 to 79 atoms): 208 to 220 s each on 16 vCPUs (AMD EPYC).", "optB88-vdW single point on a slab in our DFT code, with a search for lower electronic states, 2 runs (76 to 79 atoms): 71 to 156 s each on 16 vCPUs (AMD EPYC, Intel Xeon).", "RPBE single point on a slab in our DFT code, with a search for lower electronic states, 2 runs (76 to 79 atoms): 54 to 78 s each on 16 vCPUs (AMD EPYC).", "searches for saddles and their ends with a learned potential, and not DFT (79 atoms): 15 s on one shared H100.", "rev-vdW-DF2 force constants of an adsorbate by finite differences in our DFT code (79 atoms): 839 s on 16 vCPUs (Intel Xeon)."]}